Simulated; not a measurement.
{"reaction": "Zn(NEt2)2 → ZnH(NEt2) + EtN=CHMe", "what": "β-Hydride elimination from NEt2 in bis(diethylamido)zinc, in the gas", "ligands": {"NEt2": "diethylamido"}, "about": "Each species is calculated as one uncharged molecule in vacuum, in its lowest form found, whatever its form in a real solid, liquid or vapour. Molecules are chosen to fill series, and some have never been made.", "series": ["β-Hydride elimination from NEt2 in M(NEt2)2, in the gas", "β-Hydride elimination from X in ZnX2, in the gas", "β-Hydride elimination from NEt2 in Zn(NEt2)Z, in the gas"], "method": {"program": "The DFT code, in Gaussian basis sets, with all electrons and scalar relativity (X2C).", "structures": "Shapes, conformers and spins were searched with the learned potential OrbMol-v2. The lowest few of each spin were then relaxed in PBE0-D3(BJ), which also gave the harmonic vibrations. That used x2c-TZVPPall on C and H, and the energies' basis on other atoms.", "energies": "Single points on those structures, each with a search for lower electronic states, in x2c-TZVPPall (quadruple zeta from K on) with added diffuse functions, and with no counterpoise correction. Open shells are unrestricted, and so is a singlet where that lowers it. Each species has the spin that is lowest in ωB97M-V, which is the main method. ωB97M(2) is a double hybrid.", "CCSD(T)": "On restricted Hartree–Fock orbitals, in x2c-TZVPPall, plus MP2's change on going to x2c-QZVPPall with added diffuse functions. Hf to Hg instead have cc-pwCVTZ-PP and cc-pwCVQZ-PP, with core potentials. The valence is correlated, with any shells just under it, and the rest is frozen. It isn't extrapolated to a complete basis.", "thermal_terms": "An ideal gas at 1 bar, of rigid rotors with PBE0-D3(BJ)'s unscaled harmonic vibrations. The entropy of modes under about 100 cm⁻¹ is damped by Grimme's formula. Only one conformer counts, so entropies and free energies of floppy molecules are rough. All the methods share these terms, and the spin–orbit shift.", "charges_and_bond_orders": "Intrinsic charges and spin populations come from the DFT code's own form of intrinsic atomic orbitals, and bond orders are Wiberg–Mayer indices in similar orbitals.", "spin_orbit_coupling": "Only degenerate radicals' first-order lowering is counted, from their PBE0 orbitals, or for a free atom from the DFT code's built-in PBE atom."}, "check_against_measurements": "This kind of step is unchecked, as the check had no such case. On 16 measured enthalpies of reductive elimination (of H2, CH4, SiH4 or a halogen, mostly from groups 13 and 14), ωB97M-V is off by a mean of 11 kJ/mol (3.7%), and passes the marks that were set beforehand.", "check_of_the_search": "Of 139 random reactions that were searched again, with 2.5 times the effort and other random starts, 0 of 263 species and 2 of 32 saddles came out over 4 kJ/mol lower. The largest fall in a barrier was 41 kJ/mol (13%). The reaction enthalpies moved by a mean of 0.1 kJ/mol (0.04%). That leaves out 1 whose repeat hadn't ended.", "products_less_reactants": {"enthalpy_at_298_K_kJ_per_mol": {"ωB97M-V": 85.2, "PBE0-D3(BJ)": 94.8, "r²SCAN-D4": 89.4, "ωB97M(2)": 90.3, "CCSD(T)": 97.7}, "agreement": "The 5 values agree on its sign. They span 12 kJ/mol, or 15% of ωB97M-V's.", "its_parts_kJ_per_mol": {"ωB97M-V electronic energy": 102.3, "spin–orbit shift": 0.0, "PBE0-D3(BJ) zero-point energy": -16.7, "heating to 298 K": -0.4}, "PBE0-D3(BJ)_entropy_at_298_K_J_per_mol_K": 187, "ωB97M-V_Gibbs_energy_at_1_bar_kJ_per_mol": {"298 K": 29, "500 K": -12, "700 K": -54}, "D3(BJ)_dispersion's_part_of_PBE0's_value_kJ_per_mol": 16.6}, "barrier": {"path": "One step, in the reactant's spin, in which a hydrogen moves from the ligand's β carbon to the centre, through a four-membered ring. No other mechanism was searched, and one may be faster.", "search": "It's the lowest found in 48 tries with the learned potential OrbMol-v2, refined in PBE0-D3(BJ). Only the potential's own saddle, which lies close by, was followed downhill to both sides.", "check_against_measurements": "This reaction counts as unchecked, as the check had too few cases like it. A check on 9 measured activation energies (of β-hydride elimination from alkyls of B, Al and Ga, and of the decay of SiH4, Si2H6 and GeH4) missed its marks, as only 5 gave a saddle in PBE0. With ωB97M-V added for such saddles, 9 of the same cases give one, and ωB97M-V is off by a mean of 10 kJ/mol (6.3%), and most on Si2H6, whose saddle lies under its products. Its changes between like molecules are 83% off, and too few are clear for a verdict.", "from_the_separate_reactants_to_the_saddle_without_tunnelling": {"enthalpy_at_298_K_kJ_per_mol": {"ωB97M-V": 177.5, "PBE0-D3(BJ)": 175.0, "r²SCAN-D4": 165.5, "ωB97M(2)": 179.3, "CCSD(T)": 175.4}, "agreement": "The 5 values agree on its sign. They span 14 kJ/mol, or 8% of ωB97M-V's.", "its_parts_kJ_per_mol": {"ωB97M-V electronic energy": 193.8, "spin–orbit shift": 0.0, "PBE0-D3(BJ) zero-point energy": -14.8, "heating to 298 K": -1.5}, "PBE0-D3(BJ)_entropy_at_298_K_J_per_mol_K": 1, "ωB97M-V_Gibbs_energy_at_1_bar_kJ_per_mol": {"298 K": 177, "500 K": 176, "700 K": 174}, "D3(BJ)_dispersion's_part_of_PBE0's_value_kJ_per_mol": -2.0}, "saddle_in_PBE0-D3(BJ)": {"imaginary_wavenumber_cm⁻¹": 674, "breaking": [{"bond": "C–H", "length_Å": 1.613, "order": 0.43}, {"bond": "Zn–N", "length_Å": 2.042, "order": 0.17}], "forming": [{"bond": "Zn–H", "length_Å": 1.678, "order": 0.18}], "moving_hydrogen's_intrinsic_charge_e": -0.35, "centre's_intrinsic_charge_e": 1.42, "atoms_Å": "Zn 0.000 0.000 0.000; C 0.119 1.932 -2.454; C -1.239 1.308 -2.210; N -1.177 0.130 -1.378; C -2.373 -0.669 -1.457; C -2.311 -1.928 -0.621; H 0.603 2.222 -1.518; H 0.776 1.224 -2.964; H 0.030 2.825 -3.075; H -1.925 2.070 -1.797; H -1.672 1.022 -3.180; H -3.262 -0.087 -1.159; H -2.545 -0.951 -2.508; H -3.214 -2.525 -0.756; H -2.221 -1.695 0.444; H -1.452 -2.540 -0.904; C 2.803 -0.718 0.746; C 1.674 0.003 1.421; N 1.331 1.218 0.955; C 0.593 2.032 1.910; C 0.108 3.316 1.275; H 2.795 -1.783 0.976; H 3.739 -0.282 1.106; H 2.772 -0.578 -0.335; H 0.511 -1.087 1.172; H 1.600 -0.190 2.498; H 1.237 2.262 2.769; H -0.273 1.483 2.326; H -0.398 3.946 2.007; H -0.593 3.109 0.463; H 0.948 3.874 0.857"}}, "rates": {"method": "Transition-state theory for this one path, with no tunnelling or recrossing. It's capped where the step or its reverse would outrun the collisions of hard spheres 5 Å across. It's the forward rate alone, in the high-pressure limit, so a small molecule at a reactor's pressure can be far slower, and a surface far faster. The rates aren't checked against measurements, and an error of 10 kJ/mol changes one 8-fold at 300 °C. The methods share their entropies, whose error can be tenfold too, and isn't in the spread.", "200 °C": {"log10_of_the_rate_per_s": {"ωB97M-V": -6.5, "PBE0-D3(BJ)": -6.2, "r²SCAN-D4": -5.1, "ωB97M(2)": -6.7, "CCSD(T)": -6.2}, "spread_across_methods_in_powers_of_ten": 1.5, "in_ωB97M-V": {"set_by": "the saddle", "ΔH_kJ_per_mol": 178, "log10_of_the_prefactor_of_exp(−ΔH/RT)_per_s": 13.1}}, "300 °C": {"log10_of_the_rate_per_s": {"ωB97M-V": -2.9, "PBE0-D3(BJ)": -2.7, "r²SCAN-D4": -1.8, "ωB97M(2)": -3.1, "CCSD(T)": -2.7}, "spread_across_methods_in_powers_of_ten": 1.3, "in_ωB97M-V": {"set_by": "the saddle", "ΔH_kJ_per_mol": 178, "log10_of_the_prefactor_of_exp(−ΔH/RT)_per_s": 13.3}}, "400 °C": {"log10_of_the_rate_per_s": {"ωB97M-V": -0.4, "PBE0-D3(BJ)": -0.2, "r²SCAN-D4": 0.5, "ωB97M(2)": -0.5, "CCSD(T)": -0.2}, "spread_across_methods_in_powers_of_ten": 1.1, "in_ωB97M-V": {"set_by": "the saddle", "ΔH_kJ_per_mol": 178, "log10_of_the_prefactor_of_exp(−ΔH/RT)_per_s": 13.4}}}, "species": [{"species": "Zn(NEt2)2", "name": "bis(diethylamido)zinc", "formula": "C8H20N2Zn", "spin": "singlet", "starts_relaxed": {"by the learned potential": 52, "by DFT, until clearly higher": 1}, "in_PBE0-D3(BJ)": {"bonds_to_the_centre": [{"ligand": "NEt2", "count": 2, "distances_Å": {"Zn–N": 1.801}, "bond_order": 0.53, "relaxed_force_constant_N_per_m": 347, "ligand's_intrinsic_charge_e": -0.67}], "angles_degrees": {"N–Zn–N": [180]}, "centre's_charge_e": {"intrinsic": 1.34, "Bader": 1.07}, "dipole_moment_D": 0.01, "highest_filled_level_eV": -5.58, "orbital_gap_eV": 5.37, "zero_point_energy_kJ_per_mol": 723.9, "entropy_at_298_K_J_per_mol_K": 520, "strongest_harmonic_infrared_bands_[cm⁻¹,km/mol]": [[1228, 154], [1252, 182], [2941, 566], [2943, 231], [3123, 157]], "atoms_Å": "Zn 0.000 0.000 0.000; C 0.384 1.466 -2.598; C -0.771 0.494 -2.704; N -0.997 -0.228 -1.482; C -2.091 -1.156 -1.560; C -2.306 -1.910 -0.266; H 0.200 2.210 -1.816; H 1.316 0.944 -2.359; H 0.536 2.002 -3.536; H -1.679 1.048 -2.995; H -0.573 -0.206 -3.533; H -3.023 -0.628 -1.825; H -1.922 -1.882 -2.373; H -3.141 -2.607 -0.349; H -2.528 -1.223 0.556; H -1.416 -2.488 0.003; C 2.443 -1.599 0.718; C 2.159 -0.561 1.780; N 0.994 0.227 1.484; C 0.706 1.220 2.481; C -0.517 2.043 2.143; H 1.605 -2.295 0.616; H 3.330 -2.184 0.964; H 2.616 -1.129 -0.255; H 2.042 -1.067 2.753; H 3.044 0.089 1.890; H 1.568 1.898 2.608; H 0.557 0.744 3.465; H -0.717 2.789 2.914; H -1.405 1.409 2.058; H -0.384 2.573 1.195"}}, {"species": "ZnH(NEt2)", "name": "(diethylamido)hydridozinc", "formula": "C4H11NZn", "spin": "singlet", "starts_relaxed": {"by the learned potential": 32, "by DFT, until clearly higher": 1}, "in_PBE0-D3(BJ)": {"bonds_to_the_centre": [{"ligand": "H", "count": 1, "distances_Å": {"Zn–H": 1.505}, "bond_order": 0.63, "relaxed_force_constant_N_per_m": 236, "ligand's_intrinsic_charge_e": -0.47}, {"ligand": "NEt2", "count": 1, "distances_Å": {"Zn–N": 1.813}, "bond_order": 0.45, "relaxed_force_constant_N_per_m": 335, "ligand's_intrinsic_charge_e": -0.7}], "angles_degrees": {"H–Zn–N": [180]}, "centre's_charge_e": {"intrinsic": 1.17, "Bader": 0.87}, "dipole_moment_D": 0.7, "highest_filled_level_eV": -5.7, "orbital_gap_eV": 5.45, "zero_point_energy_kJ_per_mol": 379.2, "entropy_at_298_K_J_per_mol_K": 377, "strongest_harmonic_infrared_bands_[cm⁻¹,km/mol]": [[1227, 90], [1246, 67], [2011, 125], [2947, 323], [3125, 62]], "atoms_Å": "Zn 0.000 0.000 0.000; H -0.130 -0.772 1.285; C 0.984 2.828 -0.243; C 0.633 2.283 -1.611; N 0.157 0.929 -1.549; C -0.188 0.382 -2.832; C -0.687 -1.043 -2.731; H 0.110 2.825 0.415; H 1.773 2.231 0.226; H 1.345 3.855 -0.306; H 1.521 2.349 -2.262; H -0.123 2.937 -2.074; H -0.961 0.999 -3.320; H 0.683 0.409 -3.509; H -0.944 -1.445 -3.712; H -1.584 -1.100 -2.107; H 0.078 -1.697 -2.298"}}, {"species": "EtN=CHMe", "name": "N-ethylethanimine", "formula": "C4H9N", "smiles": "CC=NCC", "spin": "singlet"}], "run_times": ["search over shapes, conformers and spins, with the learned potential OrbMol-v2, 3 runs (14 to 31 atoms): 39 to 219 s each on 4 vCPUs (AMD EPYC).", "PBE0-D3(BJ) relaxations and vibrations, in the DFT code (31 atoms): 205 s on 16 vCPUs (AMD EPYC).", "single points in four functionals, with PBE0's charges and bond orders, in the DFT code, 2 runs (31 atoms): 132 to 134 s each on 16 vCPUs (AMD EPYC).", "PBE0-D3(BJ) relaxations and vibrations, in the DFT code (17 atoms): 140 s on 8 vCPUs (AMD EPYC).", "single points in four functionals, with PBE0's charges and bond orders, in the DFT code (17 atoms): 86 s on 8 vCPUs (AMD EPYC).", "PBE0-D3(BJ) relaxations and vibrations, in the DFT code (14 atoms): 23 s on 4 vCPUs (AMD EPYC).", "single points in four functionals, with PBE0's charges and bond orders, in the DFT code (14 atoms): 47 s on 4 vCPUs (AMD EPYC).", "CCSD(T) in a triple-zeta basis, and MP2 in a quadruple-zeta one, in the DFT code, 2 runs (31 atoms): 43 s each on one H200.", "CCSD(T) in a triple-zeta basis, and MP2 in a quadruple-zeta one, in the DFT code, 2 runs (14 to 17 atoms): 19 to 296 s each on 16 vCPUs (AMD EPYC).", "search for the saddle point, with the learned potential OrbMol-v2 (31 atoms): 692 s on 4 vCPUs (Intel Xeon).", "PBE0-D3(BJ) saddle search and vibrations, in the DFT code (31 atoms): 191 s on 16 vCPUs (AMD EPYC)."]}